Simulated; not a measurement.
{"formula": "InAs", "space_group": "F-43m", "property": "point defect", "of": {"defect": "interstitial Co"}, "method": {"name": "r²SCAN+rVV10 supercell at one k-point, searched from several starting structures in PBEsol, corrected for its size, and set against HSE06's band edges, with the energies of the states that are stable or nearly so from a larger supercell of 128 atoms", "program": "VASP 6.6.1, with our DFT code for the band edges and the permittivity, and pydefect 0.10.1 for the correction", "known_error": "Twenty-nine levels of Ti to Cu, nearly all in tetrahedral semiconductors, were 0.2 eV from measured ones on average, but both in gaps of over 3.5 eV were 0.8 too high; formation energies were 0.5 eV off for Schottky and Frenkel pairs, nearly all in halides, and a like calculation of neutral oxygen vacancies was 0.8 eV off; those tests had no larger supercell. This method failed a later check on impurities in Ge, which was that check's only host with a gap under 1 eV. It missed 7 of 21 measured levels, and we allowed at most a fifth. With each missed one put at a band edge, it was off by 24% of the gap on average, and a guess of mid-gap by 23%. That leaves out 9 more, which it hadn't settled or hadn't been run for."}, "notes": ["Charges from +3 to −1 were calculated, in a supercell of 54 atoms whose images lie 12.9 Å apart. There, at one mean-value k-point, away from Γ, VASP relaxed 31 defect structures with PBEsol, and then, with r²SCAN+rVV10, the best at each charge that the defect held. A relaxation stops, often at its first step in the second functional, once it is predicted to gain under 4 meV more in the first or 8 meV in the second, and that gain is counted. One that runs out of steps may have up to 50 meV left. The size correction (after Kumagai and Oba) uses a static permittivity of 14.9, from our DFT code's perturbation theory with r²SCAN. That functional gives this crystal a direct gap of only 0.15 eV, so the permittivity is a rough one, from a coarse k-mesh that avoids the points of high symmetry."], "caution": "Some of these results are doubtful; see the notes after them.", "structure": {"cell": {"a": 6.082}, "sites": [["In", "4a", 0, 0, 0], ["As", "4c", 0.25, 0.25, 0.25]], "relaxed_in": "r²SCAN+rVV10", "starting_structure": "a measured one from the Crystallography Open Database"}, "values": {"host_band_gap_eV": 0.43, "stable_charges": [2, 1, 0], "further_charges_may_be_stable": true, "transition_levels": [{"charges": "+2/+1", "above_valence_band_eV": 0.04, "below_conduction_band_eV": 0.38}, {"charges": "+1/0", "above_valence_band_eV": null, "below_conduction_band_eV": null}], "formation_energy_with_fermi_level_at_valence_band_top_eV": {"+3": 1.97, "+2": 1.26, "+1": 1.31, "0": null}, "formation_energy_with_fermi_level_in_mid_gap_eV": 1.52, "growth_for_these_energies": {"favours_the_defect": "most", "chemical_potentials_from_elements_at_0_K_eV": {"Co": 0.0}, "in_equilibrium_with": ["elemental Co"]}, "unpaired_electrons": {"+2": 3, "+1": 2}}, "ground_state": {"method": "r²SCAN+rVV10", "program": "our DFT code", "energy_above_hull_meV_per_atom": 0, "magnetic_order": "none"}, "notes_on_the_results": {"notes": ["Aligned by the mean electrostatic potential, HSE06's valence-band top lies 0.14 eV below r²SCAN+rVV10's, and its conduction-band bottom 0.16 eV above r²SCAN+rVV10's, whose gap is 0.13 eV with the supercell's settings. Unless it is said below, a deep level stays put while those edges move, so its depth changes by that edge's shift.", "With r²SCAN+rVV10, VASP also relaxed the states that are stable or nearly so in a larger supercell, of 128 atoms whose images lie 17.2 Å apart, and corrected them likewise. That changed their energies by −0.06 eV at +2 and +0.02 eV at +1. The results include those changes, while the structures and any other state's energy are the first cell's. Counting from the valence-band top, the first cell alone gave (+1/0) not settled.", "The level (+1/0) isn't given: a further electron may well be held like the one before it, but this method can't show how deeply. It isn't known whether the defect can turn negative.", "At a charge of +2, with three unpaired electrons and 82% of the atoms' spin on one Co, it has 4 As at 2.54 to 2.62 Å and 1 In at 3.05 Å. At a charge of +1, with two unpaired electrons and 96% of the atoms' spin on one Co, it has 3 As at 2.43 to 2.52 Å and 3 In at 2.77 to 2.80 Å.", "Where Co has a partly filled d or f shell, its levels are less sure, since r²SCAN misplaces such a shell. At a charge of +3 a state with two unpaired electrons lay lowest in PBEsol, but had some of its charge in a band. So the one that was kept, with four unpaired electrons, may be an excited state, and that charge more stable than it seems. That near the valence-band top, and at so high a charge, (+2/+1) may not lie in the gap at all, given the error of the correction for the cell's size.", "These further numbers aren't settled. By r²SCAN+rVV10's own states, at +3, +2, +1, 0 and −1, (+1/0) lies 0.76 eV inside the conduction band.", "These numbers aren't settled, and are only for information. With the Fermi level at the valence-band top, the formation energy came out at 1.73 eV or less at a charge of 0. A bound isn't a run's energy, but that of the next charge with a weakly bound carrier added.", "With the Fermi level at the valence-band top, the formation energy is 4.08 eV at a charge of −1. By these runs that charge is never stable, and in a larger cell the defect may not keep it.", "At a charge of +3, where it isn't stable, the last carriers may be the band's own, which only so small a cell holds near the defect. The level (+2/+1) lies inside r²SCAN's own valence band, and would leave the gap if it moved with that edge to HSE06's. Only its likeliest places were calculated, so a lower one may have been missed. Only the nearest neighbours are listed, so longer bonds may be left out.", "The functionals r²SCAN+rVV10 and HSE06 agree that this defect can turn positive (a donor level), and that it is stable at a charge of +2, +1 and 0. A level counts here however deep it is, and needn't dope the crystal. Further charges may be stable in each. The one level that can be compared is (+2/+1): r²SCAN+rVV10 and HSE06 put it 9% and 42% of the way up their gaps, and differ by 33% of the gap. Levels that aren't settled in r²SCAN+rVV10 or HSE06 are left out of this comparison, and the functionals may differ more on those. These results aren't independent: the hybrid starts from r²SCAN+rVV10's structures and spins and tries no other charge, and r²SCAN+rVV10 takes HSE06's band edges. The defect wasn't calculated in DD-RSH-CAM.", "Across a series of dopants between the atoms in this crystal, r²SCAN+rVV10 and HSE06 only partly agree on the trend of the levels that both give as values. Among 6 dopants, 15 pairs of those levels have the same charges and lie at least 5% of the gap apart in some functional, and both put 11 of these pairs in the same order. That leaves out any level that one of them doesn't settle, on which they may agree less. On whether a dopant can turn positive, negative, both or neither anywhere in the gap, they agree for 11 of the 11 whose stable charges both give. DD-RSH-CAM has too few of those levels to be compared.", "The remaining notes are on the crystal's structure and ground state.", "In r²SCAN+rVV10, a gap as narrow as this crystal's is often half the real one, or less."]}, "run_times": {"this_property": ["Our DFT code, r²SCAN single point, 2 runs (2 atoms): 2 s (6×6×6 k-mesh) and 6 s (9×9×9 k-mesh) on 4 vCPUs (AMD EPYC 9R45).", "Our DFT code, r²SCAN single point with band energies, 4 runs (2 atoms, 7×7×7 k-mesh): from 3 s (bands at 2 k-points) to 5 s (bands at 4 k-points) on 4 vCPUs, summing to 16 s.", "Our DFT code, HSE06 single point with band energies, 2 runs (2 atoms, 7×7×7 k-mesh): 5 s (bands at 1 k-point) and 17 s (bands at 2 k-points) on 16 vCPUs (AMD EPYC).", "Our DFT code, r²SCAN DFPT permittivity and Born charges with their ground state (2 atoms, 5×5×5 k-mesh): 16 s on 4 vCPUs (Intel Xeon Platinum 8488C).", "Our DFT code, r²SCAN DFPT Γ-point phonons with their ground state (2 atoms, 5×5×5 k-mesh): 31 s on 4 vCPUs (Intel Xeon Platinum 8259CL).", "pydefect, finite-size charge corrections, 37 runs: 2 to 4 s each on 4 vCPUs, summing to 1.9 min.", "Its runs, timed or not, include those on the perfect crystal, and any on an element, but not those behind its hull of competing phases."]}}